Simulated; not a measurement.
{"formula": "Cu2IBr4", "space_group": "P1", "property": "relaxed structure and formation energy", "method": {"name": "r²SCAN+rVV10", "program": "dft", "known_error": "On compounds with a large volume per atom in our tests, it missed measured formation enthalpies by 0.06 eV per atom and volumes by 1.7% on average. Its competing phases and elements may have used any of our builds. Put on one zero, their energies agreed within 0.13 meV per atom in nine of ten, but about one magnetic run in fifty ended in another state."}, "notes": ["The values with spin–orbit coupling rest on a further run, with no atom moved and the spins started along c. All the others leave it out.", "The hull is built from a list of measured and predicted phases of these elements, in the same method. Most of those were relaxed by a learned potential and then loosely by DFT, which in a few left the potential's cell as it was.", "In our tests the cohesive energies of 22 transition metals missed by 0.4 eV per atom on average, and a compound carries its elements' errors in proportion.", "A label such as Cu1 counts that element's sites, in the structure's order.", "The formation energy is relative to fcc Cu, solid I₂ and solid Br₂.", "Our list of phases has no other structure of this formula, so none was compared.", "Without a U, r²SCAN+rVV10 can turn an insulating oxide or halide with moments into a metal.", "r²SCAN+rVV10 can give a metal moments that are too large, or that the real one lacks, and can choose the wrong order."], "caution": "Some of these results are doubtful; see the notes after them.", "values": {"formation_energy_eV_per_atom": -0.247, "energy_above_hull_meV_per_atom": 115, "cohesive_energy_eV_per_atom": 2.48, "band_gap_eV": 0.0, "states_at_fermi_level_per_eV_per_atom": 0.23, "unenhanced_sommerfeld_coefficient_mJ_per_K2_per_mol_of_atoms": 0.54, "density_g_per_cm3": 4.7, "volume_Å3_per_atom": 28.93, "magnetic_order": "ferromagnetic", "kind_of_order_is_decided_in_this_method": false, "net_moment_μB_per_formula_unit": 1.0, "formation_energy_with_spin_orbit_eV_per_atom": -0.247, "band_gap_with_spin_orbit_eV": 0.0, "states_at_fermi_level_with_spin_orbit_per_eV_per_atom": 0.26, "dimensions_of_bonding": 3, "is_polar": true, "nearest_neighbours_Å": {"Cu–Br": 2.33, "I–Br": 2.59, "Cu–I": 2.66}, "neighbours": {"Cu1 and Cu3": "4 Br at 2.33 to 2.57 Å [CuBr₄, with angles of 92 to 146°]", "Cu2": "4 Br (3 at 2.36 to 2.45 and 1 at 3.39 Å) and 1 I at 2.66 Å [1 more Br at 3.74 Å]", "Cu4": "4 Br at 2.35 to 2.48 Å [CuBr₄, with angles of 87 to 145°]", "I1": "1 Cu at 2.66 Å and 2 Br at 2.69 and 2.84 Å", "I2": "2 Br at 2.59 and 2.90 Å (173° apart)", "Br1, Br7 and Br8": "2 Cu at 2.33 to 2.43 Å (109 to 120° apart)", "Br2": "2 Cu at 2.48 and 2.57 Å (115° apart) and 1 I at 2.84 Å", "Br3": "3 Cu (1 at 2.42 and 2 at 2.45 Å)", "Br4": "2 Cu at 2.44 Å (79° apart) and 1 I at 2.90 Å", "Br5": "2 Cu at 2.40 and 3.39 Å and 1 I at 2.69 Å", "Br6": "1 Cu at 2.44 Å and 1 I at 2.59 Å (Cu–Br–I 112°)"}, "shortest_distances_of_other_pairs_Å": {"Cu–Cu": 3.11}, "lowest_mixture_of_other_formulas": [{"formula": "CuBr2", "space_group": "C2/m", "share_of_atoms": 0.857, "formation_energy_eV_per_atom": -0.422, "structure_is_from": "the Materials Project"}, {"formula": "I2", "share_of_atoms": 0.143}], "energy_above_that_mixture_meV_per_atom": 115}, "structure": {"cell": {"a": 6.886, "b": 7.047, "c": 9.027, "alpha": 107.96, "beta": 84.71, "gamma": 103.5}, "sites": [["Cu", "1a", 0, 0, 0], ["Cu", "1a", 0.0223, 0.4897, 0.6003], ["Cu", "1a", 0.4145, 0.8955, 0.8899], ["Cu", "1a", 0.8712, 0.897, 0.4429], ["I", "1a", 0.3598, 0.3621, 0.5033], ["I", "1a", 0.4304, 0.5321, 0.1249], ["Br", "1a", -0.0634, 0.5688, 0.3825], ["Br", "1a", 0.1229, 0.046, 0.2713], ["Br", "1a", 0.0828, 0.6707, 0.876], ["Br", "1a", 0.2766, 0.175, 0.8689], ["Br", "1a", 0.5929, 0.653, 0.7232], ["Br", "1a", 0.5263, 0.8435, 0.3688], ["Br", "1a", 0.691, 0.0925, 0.0506], ["Br", "1a", 0.8145, 0.1834, 0.6473]], "relaxed_in": "r²SCAN+rVV10", "before_relaxation": {"source": "a calculated one from the Alexandria database", "space_group": "P1", "cell": {"a": 7.392, "b": 7.867, "c": 9.458, "alpha": 111.37, "beta": 97.02, "gamma": 96.36}, "sites": [["Cu", "1a", 0, 0, 0], ["Cu", "1a", 0.0334, 0.52, 0.587], ["Cu", "1a", 0.4193, 0.9202, 0.879], ["Cu", "1a", 0.8982, 0.973, 0.4384], ["I", "1a", 0.335, 0.3818, 0.5079], ["I", "1a", 0.4428, 0.5256, 0.1379], ["Br", "1a", 0.0409, 0.7177, 0.4475], ["Br", "1a", 0.1112, 0.0551, 0.279], ["Br", "1a", 0.129, 0.7259, 0.8734], ["Br", "1a", 0.2484, 0.1806, 0.9166], ["Br", "1a", 0.5688, 0.6833, 0.7164], ["Br", "1a", 0.5712, 0.8664, 0.3428], ["Br", "1a", 0.7184, 0.112, 0.0022], ["Br", "1a", 0.8447, 0.2683, 0.6086]]}}, "notes_on_the_results": {"notes": ["DFT reaches this structure both by itself and after a learned potential has taken the relaxation's first steps. No distortion of lower symmetry was looked for, except any that an order of spins or orbitals brings, so the crystal may be unstable against one.", "The states at the Fermi level are averaged over about 0.1 eV. Its bands overlap so little that this average may be what gives it most of them, so they and the Sommerfeld coefficient are only rough.", "The crystal's relaxation moved far from the starting structure.", "Through their 4 Br, Cu1 and Cu3 each share an edge with 1 Cu, and corners with 3 Cu (Cu–Br–Cu 107 to 151°). Through its 4 Br, Cu2 shares corners with 5 Cu (Cu–Br–Cu 107 to 151°). Through its 4 Br, Cu4 shares corners with 3 Cu (Cu–Br–Cu 109 to 115°). That count leaves out I.", "The magnetic order is undecided, since the lowest states are too close to rank with confidence.", "Any gap is under 0.05 eV, as the valence and conduction bands touch or nearly do.", "With spin–orbit coupling it has no gap, as the valence and conduction bands, of both spins together, touch. Without it there is none, as they touch."]}, "run_times": {"relaxation_and_ground_state": ["The learned potential PET-MAD, first guess at the structure, which DFT may not use (14 atoms): 17 s on 4 vCPUs (AMD EPYC).", "r²SCAN+rVV10 single point, 49 runs: from 12 s (14 atoms, 18 k-points, spin-polarised) to 5.4 min (14 atoms, 280 k-points, spin-polarised) on 16 vCPUs, summing to 46 min.", "r²SCAN+rVV10 relaxation, 3 runs (14 atoms, spin-polarised): from 32 s (48 k-points, 2 steps) to 3.3 min (112 k-points, 8 steps) on 16 vCPUs (Intel Xeon), summing to 5.1 min.", "r²SCAN+rVV10 single point with band energies, 5 runs (14 atoms, 280 k-points, spin-polarised): from 1.7 min (bands at 15 k-points) to 6.6 min (bands at 68 k-points) on 16 vCPUs (Intel Xeon), summing to 17 min.", "r²SCAN+rVV10 single point with density of states (14 atoms, 60 k-points, 480-point k-mesh for the density of states, spin-polarised): 3.2 min on 16 vCPUs (Intel Xeon).", "r²SCAN+rVV10+SOC single point with density of states (14 atoms, 60 k-points, 480-point k-mesh for the density of states): 26 min on 16 vCPUs (Intel Xeon).", "r²SCAN+rVV10+SOC single point with band energies (14 atoms, 60 k-points, bands at 18 k-points): 2.3 min on 16 vCPUs (Intel Xeon).", "Together these used 27 vCPU-hours."]}}